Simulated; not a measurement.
{"formula": "Bi3CuO6", "space_group": "P2_1", "property": "relaxed structure and formation energy", "method": {"name": "r²SCAN+U (U = 3 eV on Cu)", "program": "dft", "known_error": "On oxides, oxysalts and halides of mono- and divalent Cu in our tests, each left out of the fit of its elements' energies, it missed measured formation enthalpies by 0.02 eV per atom on average. Its competing phases and elements may have used one too. Put on one zero, their energies agreed within 0.13 meV per atom in nine of ten, but about one magnetic run in fifty ended in another state."}, "notes": ["The values with spin–orbit coupling rest on a further run, with no atom moved and the spins started along c. All the others leave it out. In our tests on four compounds of Pb, formation energies lay 0.12 eV per atom below measured enthalpies on average without the coupling, and 0.03 below with it.", "The hull is built from a list of measured and predicted phases of these elements, in the same method. Most of those were relaxed by a learned potential and then loosely by DFT, which in a few left the potential's cell as it was.", "The energies of the metals with a U, and of O₂, F₂ and Cl₂, each have a shift that is fitted to measured formation enthalpies.", "A label such as Bi1 counts that element's sites, in the structure's order.", "The formation energy is relative to rhombohedral Bi, Cu's fitted energy and O₂'s fitted energy.", "Our list of phases has no other structure of this formula, so none was compared.", "Its gap is called direct or indirect in the zone of the magnetic cell, which is twice as large as the crystal's primitive cell and folds its bands.", "In our tests on ten oxides and oxychlorides of divalent Cu, the gap in r²SCAN with a U missed measured ones by 0.4 eV on average, and was from 1.0 too narrow to 0.4 too wide.", "r²SCAN+U can choose the wrong magnetic order, or give one to a crystal that really has none.", "Where Cu is beyond divalent, the gap and the moments can be false: r²SCAN with a U gave both to LaCuO₃, whose films are paramagnetic metals (Wang et al., arXiv:2504.07369, 2025).", "With a U, an order of the d orbitals can distort a crystal far more than it really does."], "caution": "Some of these results are doubtful; see the notes after them.", "structure": {"cell": {"a": 7.266, "b": 5.637, "c": 7.648, "beta": 104.52}, "sites": [["Bi", "2a", 0.087, 0, 0.3906], ["Bi", "2a", 0.18, 0.9121, 0.9458], ["Bi", "2a", 0.4107, 0.4961, 0.6505], ["Cu", "2a", 0.4284, 0.4715, 0.1435], ["O", "2a", 0.0213, 0.5886, 0.9237], ["O", "2a", 0.1541, 0.7319, 0.6171], ["O", "2a", 0.1673, 0.2595, 0.6542], ["O", "2a", 0.334, 0.7688, 0.2132], ["O", "2a", 0.4327, 0.3294, 0.3792], ["O", "2a", 0.4786, 0.658, 0.9284]], "relaxed_in": "r²SCAN+U (U = 3 eV on Cu)", "before_relaxation": {"source": "a calculated one from the Alexandria database", "space_group": "Cmc2_1", "cell": {"a": 9.582, "b": 11.275, "c": 5.484}, "sites": [["Bi", "4a", 0, 0.1035, 0], ["Bi", "8b", 0.2015, 0.3741, 0.019], ["Cu", "4a", 0, 0.373, 0.5206], ["O", "4a", 0, 0.2832, 0.2246], ["O", "4a", 0, 0.4729, 0.8122], ["O", "8b", 0.1461, 0.023, 0.2706], ["O", "8b", 0.1572, 0.2661, 0.6881]]}}, "values": {"formation_energy_eV_per_atom": -1.114, "energy_above_hull_meV_per_atom": 114, "band_gap_eV": 0.17, "gap_is_direct": true, "least_direct_gap_eV": 0.17, "density_g_per_cm3": 8.61, "volume_Å3_per_atom": 15.16, "magnetic_order": "antiferromagnetic", "kind_of_order_is_decided_in_this_method": true, "net_moment_μB_per_formula_unit": 0.0, "formation_energy_with_spin_orbit_eV_per_atom": -0.975, "band_gap_with_spin_orbit_eV": 0.15, "dimensions_of_bonding": 3, "is_polar": true, "nearest_neighbours_Å": {"Cu–O": 1.94, "Bi–O": 2.14}, "neighbours": {"Bi1": "6 O (5 at 2.17 to 2.44 and 1 at 2.83 Å) [1 more O at 3.14 Å]", "Bi2": "7 O (3 at 2.14 to 2.22 and 4 at 2.63 to 2.95 Å)", "Bi3": "6 O at 2.22 to 2.32 Å", "Cu": "4 O at 1.94 to 2.06 Å [CuO₄ square, angles 86 to 95°]", "O1": "3 Bi (1 at 2.14, 1 at 2.20 and 1 at 2.39 Å)", "O2": "4 Bi (3 at 2.17 to 2.26 and 1 at 2.67 Å)", "O3": "4 Bi (3 at 2.22 to 2.44 and 1 at 2.95 Å)", "O4": "1 Cu at 1.94 Å and 3 Bi (1 at 2.22, 1 at 2.28 and 1 at 2.83 Å)", "O5": "1 Cu at 1.97 Å and 2 Bi at 2.24 and 2.32 Å", "O6": "2 Cu at 2.02 and 2.06 Å and 3 Bi (1 at 2.25, 1 at 2.63 and 1 at 2.79 Å)"}, "shortest_distances_of_other_pairs_Å": {"Bi–Cu": 3.11, "Bi–Bi": 3.55, "Cu–Cu": 3.87}, "lowest_mixture_of_other_formulas": [{"formula": "Bi2CuO4", "space_group": "P4/ncc", "share_of_atoms": 0.7, "formation_energy_eV_per_atom": -1.241, "structure_is_from": "the Materials Project"}, {"formula": "BiO2", "space_group": "C2/c", "share_of_atoms": 0.3, "formation_energy_eV_per_atom": -1.199, "structure_is_from": "the Materials Project"}], "energy_above_that_mixture_meV_per_atom": 114}, "notes_on_the_results": {"notes": ["DFT reaches this structure both by itself and after a learned potential has taken the relaxation's first steps. No distortion of lower symmetry was looked for, except any that an order of spins or orbitals brings, so the crystal may be unstable against one.", "The crystal's relaxation began in space group Cmc2_1 with 20 atoms in the primitive cell, and didn't keep that symmetry.", "The pattern of the opposed spins is in doubt, since the order that was lowest in rougher runs seems to lack a change of structure by which the ground state gained.", "Against the structure on which the magnetic orders were first compared, the lowest one's relaxation strains the crystal by up to 2.7% and shifts atoms by up to 0.87 Å.", "Occupations of the d shells' natural orbitals, out of 1 for each spin, with U = 3 eV on Cu: Cu, majority 1.00 × 2, 0.99, 0.98 × 2 and minority 1.00 × 2, 0.99, 0.98, 0.44.", "The electrons with a U may settle in several states, and this is the lowest that a search found in this cell. The orbitals with a U have less symmetry than the starting structure, and the atoms were free to follow.", "Its band edges weren't searched for again with spin–orbit coupling, so its gap with that may be too wide. Spin–orbit coupling changes the gap little, and narrows the direct gaps little on average, so the bands are taken not to be inverted by it."]}, "run_times": {"relaxation_and_ground_state": ["The learned potential PET-MAD, first guess at the structure, which DFT may not use (20 atoms): 15 s on 4 vCPUs (AMD EPYC).", "r²SCAN+U single point, 10 runs: from 19 s (40 atoms, 8 k-points, spin-polarised, light settings) to 43 s (20 atoms, 36 k-points, spin-polarised) on 4 vCPUs (AMD EPYC), summing to 5.0 min.", "r²SCAN+U single point, 47 runs (spin-polarised): from 13 s (20 atoms, 96 k-points, light settings) to 7.2 min (40 atoms, 180 k-points) on 16 vCPUs, summing to 43 min.", "r²SCAN+U search for the lowest filling of the orbitals, 4 runs (spin-polarised, light settings): from 23 s (20 atoms, 8 k-points) to 46 s (20 atoms, 12 k-points) on 4 vCPUs (AMD EPYC), summing to 2.3 min.", "r²SCAN+U relaxation, 9 runs (spin-polarised): from 44 s (20 atoms, 54 k-points, 5 steps) to 8.3 min (40 atoms, 64 k-points, 23 steps) on 16 vCPUs (AMD EPYC), summing to 25 min.", "r²SCAN+U single point with band energies, 7 runs (40 atoms, spin-polarised): from 51 s (24 k-points, bands at 15 k-points) to 4.0 min (180 k-points, bands at 94 k-points) on 16 vCPUs (AMD EPYC), summing to 17 min.", "r²SCAN+U+SOC single point with band energies (40 atoms, 24 k-points, bands at 15 k-points): 15 min on 16 vCPUs (AMD EPYC).", "Together these used 27 vCPU-hours."]}}